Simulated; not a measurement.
{"material": "ZrRuSi on SiGe(110)", "family": "metallic compounds on silicon and germanium", "design": {"semiconductor": "SiGe", "face": "(110)", "contact": "ZrRuSi"}, "name": "ZrRuSi on SiGe(110)", "semiconductor": "SiGe", "semiconductor_face": "(110)", "contact": "ZrRuSi", "contact_structure": "relaxed from COD 1527597", "contact_space_group": "P-62m", "spin": "none, so any magnetic order is left out", "terminating_element": null, "segregated_element": null, "method": "Periodic cells of alternating semiconductor and contact, each with two interfaces and its own orientation of the contact, which takes the strain. The learned potential PET-MAD chose each cell's endings and arrangement. Our DFT code then relaxed all but the semiconductor's middle in r²SCAN (PAW, 480 eV). A barrier joins r²SCAN's Fermi level to the bulk's HSE06 band edges through the electrostatic potential in that middle, with spin–orbit coupling in the valence edge. It and the interface energy are means of the cell's two interfaces. The interface energy is against the bulk semiconductor and the strained contact, whose strain energy is the learned potential's, at the chemical potentials given, which are in the middle of any range that is left free, and against the pure element for any added atoms. That with no reservoir has each cell at the potentials that favour it least, of those that the two crystals allow. A relaxation has settled once its forces are under 0.12 eV/Å and the next step promises under 0.03 eV, or once they are under 0.35 eV/Å and two steps have gained under 0.03 eV.", "check_against_measurements": {"summary": "This method failed its comparison with measurements on such contacts. Against published barriers of 12 compound contacts on Si and Ge, half of them sputtered nitrides and most with one reading, it was 0.30 eV off (root mean square). The difference between two contacts was 0.36 eV off, which is worse than the 0.26 eV of predicting none, and had the right sign in only 7 of 18 pairs that differ by 0.2 eV or more. Three of the nitrides, including the worst miss, had an amorphous layer at the interface, which the calculation lacks, but it fails without them too. SiGe and interface energies are unchecked. So these values are this method's, and aren't known to be a real contact's.", "properties": {}}, "notes": ["with one cell, the barrier is that of the arrangement found, and another search could give a different one", "every interface is clean and at 0 K; the search lets the outer 3 to 4 Å of each crystal mix, which for a reactive metal can take up most or all of the contact, as that may be only 11 Å thick", "the search is short and can miss the lowest arrangement, and the barriers have no image lowering or band bending", "the k-mesh is shifted to leave out the zone's centre, so states at a band's very edge aren't sampled; a negative barrier means that the Fermi level lies in the band, and its size is rough", "VASP supplied the band edges' small steps from the k-mesh to the true extrema, and the spin–orbit shift", "SiGe is an ordered crystal, which stands for the alloy with equal parts"], "electron_barrier_eV": 0.59, "hole_barrier_eV": 0.44, "hse06_band_gap_eV": 1.03, "interface_energy_J_per_m2": 1.1, "interface_energy_with_no_reservoir_J_per_m2": 1.94, "values_are": "means over the cells", "cells_without_a_result": 0, "barrier_standard_error_eV": 0.14, "barrier_standard_error_is": "from the 0.14 eV by which such a contact's cells usually scatter", "chemical_potentials_against_the_elements_eV": {"Si": 0.01, "Ge": 0.01, "Zr": -1.5, "Ru": -1.5}, "cells": [{"contact_face": "(11-20)", "contact_strains_percent": [6.1, -4.2], "area_angstrom2": 87.0, "formula": "Ge51Ru20Si74Zr26", "electron_barrier_eV": 0.59, "hole_barrier_eV": 0.44, "interface_energy_J_per_m2": 1.1, "rough_electron_barriers_at_the_semiconductors_upper_and_lower_faces_from_the_field_in_its_middle_eV": [0.71, 0.47], "k_mesh": [4, 2, 1], "largest_force_eV_per_angstrom": 0.095, "relaxation_settled": true, "thickest_mixed_layer_angstrom": 1.4, "contact_atoms": 68, "contact_atoms_over_3.6_angstrom_from_the_semiconductors": 39, "structure_from_the_learned_potential": {"lattice_angstrom": [[7.841, 0.0, 0.0], [0.0, 11.089, 0.0], [-1.547, 2.594, 37.553]], "species": ["Ru", "Ru", "Ru", "Ru", "Si", "Si", "Si", "Si", "Si", "Si", "Zr", "Zr", "Zr", "Zr", "Zr", "Zr", "Ru", "Ru", "Ge", "Ge", "Si", "Si", "Si", "Si", "Zr", "Ge", "Ge", "Si", "Si", "Ge", "Ge", "Ge", "Ge", "Si", "Si", "Ge", "Ge", "Si", "Si", "Si", "Si", "Ge", "Ge", "Si", "Si", "Si", "Si", "Ge", "Ge", "Ge", "Ge", "Si", "Si", "Si", "Si", "Ge", "Ge", "Ge", "Ge", "Si", "Si", "Si", "Si", "Ge", "Ge", "Ge", "Ge", "Si", "Si", "Si", "Si", "Ge", "Ge", "Ge", "Ge", "Si", "Si", "Si", "Si", "Ge", "Ge", "Ge", "Ge", "Si", "Si", "Si", "Si", "Ge", "Ge", "Ge", "Ge", "Si", "Si", "Si", "Si", "Ge", "Ge", "Ge", "Ge", "Ge", "Ge", "Si", "Si", "Ge", "Si", "Si", "Ge", "Si", "Si", "Ge", "Ge", "Ge", "Si", "Ge", "Si", "Ge", "Ge", "Ge", "Zr", "Si", "Si", "Si", "Si", "Si", "Si", "Si", "Si", "Zr", "Zr", "Zr", "Zr", "Zr", "Zr", "Ru", "Ru", "Ru", "Ru", "Ru", "Ru", "Si", "Si", "Si", "Si", "Si", "Si", "Zr", "Zr", "Zr", "Zr", "Zr", "Zr", "Ru", "Ru", "Ru", "Ru", "Ru", "Ru", "Si", "Si", "Si", "Si", "Si", "Si", "Zr", "Zr", "Zr", "Zr", "Zr", "Zr", "Ru", "Ru"], "cartesian_positions_angstrom": [[3.737, 7.198, -15.848], [7.662, 9.985, -15.814], [3.991, 9.966, -15.798], [0.078, 7.206, -15.83], [5.868, 8.373, -15.168], [1.94, 8.817, -15.159], [3.883, 4.91, -15.114], [7.831, 4.887, -15.111], [7.713, 1.282, -15.057], [3.867, 1.236, -14.882], [1.949, 3.11, -14.324], [5.825, 3.113, -14.227], [5.771, 10.769, -13.716], [1.655, 11.02, -13.535], [1.946, 6.346, -13.732], [5.907, 6.237, -13.559], [4.066, 8.437, -13.446], [0.108, 8.564, -13.442], [3.878, 4.485, -12.49], [0.087, 4.447, -12.412], [2.007, 8.424, -11.973], [5.91, 8.4, -11.913], [6.775, 1.574, -12.025], [1.154, 2.256, -11.824], [3.948, 1.775, -11.903], [7.515, 10.186, -11.6], [3.681, 10.189, -11.775], [0.033, 5.512, -10.108], [3.912, 5.492, -10.146], [1.98, 6.966, -9.987], [5.888, 6.913, -9.97], [5.886, 1.405, -9.672], [1.945, 1.434, -9.628], [3.917, 11.083, -9.609], [0.009, 11.095, -9.498], [0.009, 4.258, -7.97], [3.922, 4.266, -7.979], [1.965, 8.207, -7.886], [5.881, 8.21, -7.894], [5.879, 2.892, -7.838], [1.969, 2.892, -7.788], [3.92, 9.6, -7.754], [0.006, 9.573, -7.718], [-0.0, 0.003, -5.864], [-0.004, 5.54, -5.914], [3.929, 0.012, -5.872], [3.923, 5.529, -5.915], [5.874, 6.911, -5.879], [5.888, 1.421, -5.906], [1.968, 6.903, -5.876], [1.965, 1.407, -5.886], [1.96, 2.772, -3.921], [1.96, 8.317, -3.921], [5.881, 2.772, -3.921], [5.881, 8.317, -3.921], [0.0, 9.703, -3.921], [0.0, 4.158, -3.921], [3.921, 9.703, -3.921], [3.921, 4.158, -3.921], [3.921, 5.545, -1.96], [3.921, 0.0, -1.96], [0.0, 5.545, -1.96], [0.0, 0.0, -1.96], [1.96, 1.386, -1.96], [1.96, 6.931, -1.96], [5.881, 1.386, -1.96], [5.881, 6.931, -1.96], [5.881, 8.317, 0.0], [5.881, 2.772, 0.0], [1.96, 8.317, 0.0], [1.96, 2.772, 0.0], [3.921, 4.158, 0.0], [3.921, 9.703, 0.0], [0.0, 4.158, 0.0], [0.0, 9.703, 0.0], [0.0, 0.0, 1.96], [0.0, 5.545, 1.96], [3.921, 0.0, 1.96], [3.921, 5.545, 1.96], [5.881, 6.931, 1.96], [5.881, 1.386, 1.96], [1.96, 6.931, 1.96], [1.96, 1.386, 1.96], [1.96, 2.772, 3.921], [1.96, 8.317, 3.921], [5.881, 2.772, 3.921], [5.881, 8.317, 3.921], [0.0, 9.703, 3.921], [0.0, 4.158, 3.921], [3.921, 9.703, 3.921], [3.921, 4.158, 3.921], [3.906, 5.572, 5.867], [3.932, -0.053, 5.949], [-0.006, 5.611, 5.853], [-0.006, -0.051, 5.893], [1.964, 1.315, 5.816], [1.968, 6.994, 5.941], [5.89, 1.345, 5.869], [5.855, 6.972, 5.92], [3.929, 4.064, 7.715], [7.833, 4.154, 7.731], [1.926, 2.772, 7.675], [5.841, 8.347, 7.931], [-0.031, 9.717, 7.914], [1.984, 8.352, 7.987], [5.896, 2.734, 7.807], [3.916, 9.807, 8.078], [4.02, 5.276, 9.752], [0.113, 5.4, 9.787], [1.838, 1.387, 9.586], [5.979, 6.8, 9.79], [2.115, 6.744, 9.818], [7.698, 11.186, 9.855], [5.767, 1.606, 9.966], [3.829, 11.221, 10.155], [0.274, 9.14, 11.148], [0.676, 2.789, 11.285], [2.934, 4.153, 11.824], [6.126, 4.273, 11.456], [2.294, 7.139, 12.188], [6.08, 7.117, 12.224], [2.273, 9.44, 12.664], [6.236, 1.895, 12.674], [6.199, 9.431, 12.731], [2.364, 1.893, 12.848], [0.292, 5.664, 12.652], [4.373, 5.713, 13.128], [4.249, 11.178, 12.962], [0.334, 0.129, 13.243], [0.292, 3.32, 14.09], [4.366, 3.203, 14.12], [4.236, 8.19, 14.146], [0.319, 8.018, 14.064], [6.363, 5.66, 14.307], [2.262, 5.63, 14.096], [2.189, 9.837, 15.124], [6.337, 9.855, 15.143], [6.297, 1.48, 15.16], [2.276, 1.474, 15.187], [4.274, 0.04, 15.731], [0.363, 0.209, 16.09], [6.253, 7.524, 15.964], [2.266, 7.478, 15.908], [6.247, 3.804, 15.996], [2.311, 3.809, 15.911], [4.273, 5.659, 16.354], [0.351, 5.661, 16.516], [4.254, 8.79, 17.396], [0.37, 8.882, 17.323], [4.261, 2.41, 17.316], [0.373, 2.582, 17.46], [6.102, 0.118, 17.556], [2.459, 0.092, 17.557], [6.37, 7.009, 18.415], [2.195, 6.992, 18.407], [6.112, 4.303, 18.431], [2.43, 4.287, 18.417], [4.278, 5.854, 19.126], [0.353, 5.436, 19.282], [6.192, 1.99, 19.265], [2.355, 1.958, 19.264], [6.258, 9.338, 19.226], [2.302, 9.329, 19.244], [4.282, 0.099, 19.715], [0.348, 0.112, 19.638], [4.234, 3.444, 20.621], [0.382, 3.195, 20.79], [4.308, 8.074, 20.706], [0.366, 7.881, 20.567], [6.154, 5.672, 20.848], [2.395, 5.635, 20.878]]}, "structure_relaxed_in_r2scan": {"lattice_angstrom": [[7.841, 0.0, 0.0], [0.0, 11.089, 0.0], [-1.584, 2.614, 37.526]], "species": ["Ru", "Ru", "Ru", "Ru", "Si", "Si", "Si", "Si", "Si", "Si", "Zr", "Zr", "Zr", "Zr", "Zr", "Zr", "Ru", "Ru", "Ge", "Ge", "Si", "Si", "Si", "Si", "Zr", "Ge", "Ge", "Si", "Si", "Ge", "Ge", "Ge", "Ge", "Si", "Si", "Ge", "Ge", "Si", "Si", "Si", "Si", "Ge", "Ge", "Si", "Si", "Si", "Si", "Ge", "Ge", "Ge", "Ge", "Si", "Si", "Si", "Si", "Ge", "Ge", "Ge", "Ge", "Si", "Si", "Si", "Si", "Ge", "Ge", "Ge", "Ge", "Si", "Si", "Si", "Si", "Ge", "Ge", "Ge", "Ge", "Si", "Si", "Si", "Si", "Ge", "Ge", "Ge", "Ge", "Si", "Si", "Si", "Si", "Ge", "Ge", "Ge", "Ge", "Si", "Si", "Si", "Si", "Ge", "Ge", "Ge", "Ge", "Ge", "Ge", "Si", "Si", "Ge", "Si", "Si", "Ge", "Si", "Si", "Ge", "Ge", "Ge", "Si", "Ge", "Si", "Ge", "Ge", "Ge", "Zr", "Si", "Si", "Si", "Si", "Si", "Si", "Si", "Si", "Zr", "Zr", "Zr", "Zr", "Zr", "Zr", "Ru", "Ru", "Ru", "Ru", "Ru", "Ru", "Si", "Si", "Si", "Si", "Si", "Si", "Zr", "Zr", "Zr", "Zr", "Zr", "Zr", "Ru", "Ru", "Ru", "Ru", "Ru", "Ru", "Si", "Si", "Si", "Si", "Si", "Si", "Zr", "Zr", "Zr", "Zr", "Zr", "Zr", "Ru", "Ru"], "cartesian_positions_angstrom": [[3.704, 7.209, -15.808], [7.608, 9.977, -15.763], [3.997, 9.959, -15.727], [0.074, 7.204, -15.795], [5.847, 8.372, -15.152], [1.893, 8.845, -15.202], [3.853, 4.921, -15.08], [7.825, 4.91, -15.078], [7.72, 1.256, -14.982], [3.862, 1.25, -14.867], [1.941, 3.104, -14.289], [5.819, 3.121, -14.224], [5.736, 10.759, -13.679], [1.742, 10.959, -13.506], [1.943, 6.379, -13.713], [5.87, 6.266, -13.564], [4.021, 8.405, -13.392], [0.075, 8.52, -13.386], [3.859, 4.453, -12.473], [0.081, 4.412, -12.385], [1.976, 8.432, -11.926], [5.902, 8.4, -11.901], [6.781, 1.609, -12.052], [1.216, 2.198, -11.826], [3.958, 1.755, -11.888], [7.51, 10.195, -11.618], [3.669, 10.158, -11.708], [0.017, 5.547, -10.088], [3.898, 5.51, -10.117], [1.97, 6.992, -9.969], [5.87, 6.94, -9.961], [5.913, 1.425, -9.681], [1.943, 1.411, -9.618], [3.938, 11.112, -9.559], [0.004, 11.089, -9.497], [-0.0, 4.262, -7.964], [3.916, 4.262, -7.965], [1.968, 8.212, -7.864], [5.879, 8.206, -7.871], [5.875, 2.89, -7.83], [1.959, 2.891, -7.789], [3.926, 9.598, -7.74], [0.003, 9.57, -7.722], [-0.003, 0.002, -5.865], [-0.002, 5.544, -5.909], [3.925, 0.014, -5.866], [3.919, 5.531, -5.904], [5.871, 6.904, -5.864], [5.884, 1.42, -5.907], [1.967, 6.903, -5.864], [1.958, 1.408, -5.89], [1.96, 2.772, -3.921], [1.96, 8.317, -3.921], [5.881, 2.772, -3.921], [5.881, 8.317, -3.921], [0.0, 9.703, -3.921], [0.0, 4.158, -3.921], [3.921, 9.703, -3.921], [3.921, 4.158, -3.921], [3.921, 5.545, -1.96], [3.921, 0.0, -1.96], [0.0, 5.545, -1.96], [0.0, 0.0, -1.96], [1.96, 1.386, -1.96], [1.96, 6.931, -1.96], [5.881, 1.386, -1.96], [5.881, 6.931, -1.96], [5.881, 8.317, 0.0], [5.881, 2.772, 0.0], [1.96, 8.317, 0.0], [1.96, 2.772, 0.0], [3.921, 4.158, 0.0], [3.921, 9.703, 0.0], [0.0, 4.158, 0.0], [0.0, 9.703, 0.0], [0.0, 0.0, 1.96], [0.0, 5.545, 1.96], [3.921, 0.0, 1.96], [3.921, 5.545, 1.96], [5.881, 6.931, 1.96], [5.881, 1.386, 1.96], [1.96, 6.931, 1.96], [1.96, 1.386, 1.96], [1.96, 2.772, 3.921], [1.96, 8.317, 3.921], [5.881, 2.772, 3.921], [5.881, 8.317, 3.921], [0.0, 9.703, 3.921], [0.0, 4.158, 3.921], [3.921, 9.703, 3.921], [3.921, 4.158, 3.921], [3.916, 5.572, 5.866], [3.949, -0.05, 5.942], [0.008, 5.617, 5.84], [0.003, -0.053, 5.889], [1.976, 1.309, 5.816], [1.98, 6.998, 5.939], [5.902, 1.344, 5.863], [5.862, 6.968, 5.922], [3.943, 4.055, 7.708], [7.879, 4.168, 7.71], [1.946, 2.756, 7.677], [5.839, 8.344, 7.93], [-0.023, 9.71, 7.922], [2.007, 8.378, 7.963], [5.942, 2.766, 7.777], [3.93, 9.833, 8.082], [3.969, 5.269, 9.737], [0.177, 5.427, 9.729], [1.88, 1.426, 9.635], [5.988, 6.76, 9.795], [2.128, 6.802, 9.814], [7.734, 11.229, 9.814], [5.804, 1.635, 9.931], [3.884, 11.256, 10.129], [0.249, 9.131, 11.135], [0.731, 3.054, 11.215], [2.989, 4.163, 11.818], [6.132, 4.361, 11.4], [2.247, 7.139, 12.197], [6.036, 7.143, 12.247], [2.244, 9.464, 12.652], [6.17, 1.941, 12.645], [6.131, 9.468, 12.698], [2.305, 1.877, 12.808], [0.271, 5.616, 12.718], [4.337, 5.74, 13.182], [4.196, 11.191, 12.948], [0.255, 0.139, 13.144], [0.227, 3.253, 14.078], [4.316, 3.19, 14.097], [4.192, 8.252, 14.152], [0.284, 8.033, 14.046], [6.31, 5.7, 14.322], [2.242, 5.661, 14.132], [2.086, 9.881, 15.118], [6.338, 9.887, 15.139], [6.202, 1.495, 15.173], [2.231, 1.509, 15.17], [4.205, -0.001, 15.712], [0.306, 0.288, 16.09], [6.223, 7.546, 15.972], [2.221, 7.521, 15.917], [6.194, 3.828, 15.996], [2.264, 3.827, 15.902], [4.22, 5.677, 16.349], [0.317, 5.685, 16.466], [4.21, 8.776, 17.424], [0.326, 8.923, 17.302], [4.209, 2.422, 17.299], [0.328, 2.639, 17.476], [5.99, 0.132, 17.563], [2.454, 0.125, 17.558], [6.345, 7.024, 18.438], [2.128, 7.017, 18.426], [6.021, 4.321, 18.451], [2.424, 4.322, 18.437], [4.237, 5.913, 19.146], [0.303, 5.404, 19.226], [6.133, 2.015, 19.279], [2.323, 1.989, 19.276], [6.216, 9.353, 19.228], [2.248, 9.361, 19.24], [4.236, 0.115, 19.712], [0.294, 0.134, 19.558], [4.191, 3.484, 20.634], [0.336, 3.177, 20.812], [4.245, 8.109, 20.718], [0.317, 7.906, 20.543], [6.194, 5.677, 20.887], [2.277, 5.661, 20.892]]}}], "notes_on_the_results": {"notes": ["the search could add or remove atoms at the chemical potentials given, as if from a reservoir, and the interface energy includes what that gained; had the two crystals been their only source, with pure elements left over, the same cells would give 1.94 J/m², or less if those elements reacted in turn"]}, "run_times": ["structure search with the learned potential PET-MAD (171 atoms): 841 s on 16 vCPUs (AMD EPYC).", "r²SCAN relaxation in our DFT code (171 atoms): 279 s on 16 vCPUs (AMD EPYC).", "r²SCAN single point in our DFT code (171 atoms): 526 s on 16 vCPUs (AMD EPYC)."]}